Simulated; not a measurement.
{"formula": "Cr3C2", "space_group": "Pnma", "property": "relaxed structure and ground state", "method": {"name": "SCAN", "program": "VASP 6.6.1", "in_general": "The crystal is relaxed with density functional theory in VASP, a plane-wave PAW code, using SCAN, a meta-GGA functional, with spin. DFT starts from a learned potential's guess (PET-MAD or PET-OMat) where that lies near the starting structure, and from the starting structure too where the guess goes far. A few collinear magnetic orders are tried wherever a moment survives, and the relaxation keeps the starting symmetry unless such an order lowers it. All this is at 0 K, for perfectly ordered crystals, without zero-point energy, spin–orbit coupling, a Hubbard U or long-range dispersion forces. VASP gives the energies, forces and stresses, and our own optimiser moves the atoms and the cell, with the stress corrected for the finite cutoff."}, "values": {"volume_Å3_per_atom": 8.83, "density_g_per_cm3": 6.77, "formation_energy_eV_per_atom": 0.018, "band_gap_eV": 0.0, "magnetic_order": "antiferromagnetic", "net_spin_moment_μB_per_formula_unit": 0.0, "largest_atomic_spin_moment_μB": 1.54}, "structure": {"cell": {"a": 5.537, "b": 2.785, "c": 11.454}, "sites": [["Cr", "4c", 0.0219, 0.25, 0.0965], ["Cr", "4c", 0.1837, 0.25, 0.727], ["Cr", "4c", 0.3676, 0.25, 0.9301], ["C", "4c", 0.093, 0.25, 0.2938], ["C", "4c", 0.2348, 0.25, 0.546]], "relaxed_in": "SCAN", "starting_structure": "a measured one from the Crystallography Open Database", "before_relaxation": {"space_group": "Pnma", "cell": {"a": 5.533, "b": 2.829, "c": 11.472}, "sites": [["Cr", "4c", 0.0163, 0.25, 0.0983], ["Cr", "4c", 0.1808, 0.25, 0.7265], ["Cr", "4c", 0.3691, 0.25, 0.9313], ["C", "4c", 0.0993, 0.25, 0.2939], ["C", "4c", 0.2404, 0.25, 0.5469]]}}, "measured": ["Measured at an unlisted temperature: a = 5.533 Å, b = 2.829 Å and c = 11.472 Å (Acta Chemica Scandinavica, 1969; COD 9009906). The relaxed volume is 1.6% smaller. In the measured cell, the relaxed fractional coordinates put every atom within 0.04 Å of its measured place."], "notes_on_the_results": {"notes": ["Relaxed Cr₃C₂: space group Pnma, 20 atoms in the primitive cell, 8.83 Å³ per atom, 6.77 g/cm³", "Neighbours: Cr1 has 4 C (2 at 2.02, 1 at 2.28 and 1 at 2.29 Å, the nearest two 87° apart) and 11 Cr at 2.58 to 2.78 Å [1 more C at 2.69 Å]. Cr2 has 5 C (2 at 2.01, 2 at 2.08 and 1 at 2.09 Å) and 10 Cr at 2.51 to 2.82 Å. Cr3 has 5 C (2 at 2.01, 1 at 2.05 and 2 at 2.10 Å) and 9 Cr at 2.51 to 2.78 Å. C1 has 7 Cr at 2.01 to 2.29 Å. C2 has 7 Cr at 2.01 to 2.28 Å.", "Formation energy: 0.018 eV per atom, from antiferromagnetic bcc Cr (space group Im-3m) and graphite (space group P6_3/mmc).", "Magnetism: antiferromagnetic, with no net moment. Spins are parallel out to 2.54 Å, and opposed in all of the Cr3–Cr3 pairs at 2.58 Å and in all of the Cr1–Cr3 pairs at 2.58 Å. The spins form alternating (010) layers, 1.4 Å apart. The moments within atomic spheres, whose radii are about 0.4 of each atom's shortest bond and so grow with it, are Cr1 ±1.54, Cr2 ±0.71, Cr3 ±0.83, C1 ±0.08, C2 ±0.08 μB.", "This is the lowest state found from 57 collinear starts (eight more did not converge). On the structure relaxed from parallel spins, rougher runs with fewer k-points give the states these energies in meV per Cr, by the share of pairs that are opposed: this order (none of Cr2–Cr3 at 2.51 Å, all of Cr1–Cr3 at 2.52 Å, none of Cr2–Cr3 at 2.54 Å, all of Cr3–Cr3 at 2.55 Å and all of Cr2–Cr2 at 5.73 Å), −36; half of Cr2–Cr3 at 2.51 Å, all of Cr1–Cr3 at 2.52 Å, half of Cr2–Cr3 at 2.54 Å, all of Cr3–Cr3 at 2.55 Å and none of Cr2–Cr2 at 5.73 Å (0.3 to 1.3 μB on Cr), −19.1; none of Cr2–Cr3 at 2.51 Å, all of Cr1–Cr3 at 2.52 Å, all of Cr2–Cr3 at 2.54 Å, all of Cr3–Cr3 at 2.55 Å and all of Cr2–Cr2 at 5.73 Å, −18.3; all of Cr2–Cr3 at 2.51 Å, half of Cr1–Cr3 at 2.52 Å, none of Cr2–Cr3 at 2.54 Å, half of Cr3–Cr3 at 2.55 Å and half of Cr2–Cr2 at 5.73 Å (0.4 to 1.1 μB on Cr), −2.4; none of Cr2–Cr3 at 2.51 Å, all of Cr1–Cr3 at 2.52 Å, none of Cr2–Cr3 at 2.54 Å, none of Cr3–Cr3 at 2.55 Å and none of Cr2–Cr2 at 5.73 Å (0.2 to 0.8 μB on Cr), 0. With each relaxed and with the full k-points, this state lies 44 meV per Cr below the state that parallel spins led to. Some spins of a parallel start turned over by themselves, so there is no relaxed parallel state to compare with. One of the rougher runs did end with its spins parallel (0.1 μB on Cr), at +10.9 on the list's scale. The list leaves out further states, from −18.3 up.", "Band gap (SCAN): none, so it is a metal. The density of states at the Fermi level, averaged over about 0.1 eV, is 0.47 per eV per atom."]}, "run_times": {"this_calculation": ["VASP, SCAN single point, 2 runs (20 atoms, light settings): 22 min (128 k-points) and 32 min (30 k-points, spin-polarised) on 4 vCPUs.", "VASP, SCAN single point, 59 runs (spin-polarised): from 10 min (20 atoms, 128 k-points, light settings) to 3.7 h (40 atoms, 64 k-points, light settings) on 16 vCPUs, summing to 66 h.", "The learned potential PET-OMat, finite-difference Hessian to precondition DFT's relaxation, 7 runs: from 8 s (20 atoms) to 18 s (40 atoms) on 4 vCPUs, summing to 1.7 min.", "VASP, SCAN relaxation, 5 runs (20 atoms, spin-polarised): from 48 min to 3.0 h (both of those: 112 k-points, 5 steps) on 16 vCPUs, summing to 9.0 h.", "VASP, SCAN relaxation (40 atoms, 64 k-points, spin-polarised, 6 steps): 3.4 h on 32 vCPUs (Intel Xeon).", "VASP, SCAN single point, unfinished (40 atoms, 64 k-points, spin-polarised, light settings): 6.0 h on 16 vCPUs (AMD EPYC).", "VASP, SCAN single point, with its SCF unconverged, 14 runs (20 atoms, spin-polarised, light settings): from 1.7 h to 4.2 h (both of those: 128 k-points) on 16 vCPUs, summing to 44 h.", "VASP, check of an input that wasn't run, unfinished, 7 runs: 1 to 3 s each on 16 vCPUs, summing to 14 s.", "VASP, SCAN relaxation, unfinished (20 atoms, 96 k-points, spin-polarised): 6.0 h on 16 vCPUs (AMD EPYC).", "VASP, SCAN single point with band energies (20 atoms, 252 k-points, bands at 150 k-points, spin-polarised): 75 min on 16 vCPUs (AMD EPYC).", "Together these used 2236 vCPU-hours."]}}